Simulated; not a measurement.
{"formula": "SrCa3Sn2", "space_group": "Pmc2_1", "property": "band gap under pressure", "method": {"name": "r²SCAN, from cells of slightly less and more volume with the shape and atoms relaxed, at 0 K", "program": "dft", "known_error": "In our tests of r²SCAN on nine mostly stiff crystals without moments, the gap's dE/d ln V was on average 1.0 eV from the measured one and its dE/dP 7 meV per GPa, though a soft crystal's error per GPa can be many times that."}, "notes": ["The slopes leave out spin–orbit coupling, which can change them."], "structure": {"cell": {"a": 5.112, "b": 9.569, "c": 8.234}, "sites": [["Sr", "2a", 0, 0.0662, 0], ["Ca", "2a", 0, 0.3252, 0.3697], ["Ca", "2b", 0.5, 0.1828, 0.6722], ["Ca", "2b", 0.5, 0.4293, 0.0441], ["Sn", "2a", 0, 0.3606, 0.7614], ["Sn", "2b", 0.5, 0.144, 0.2793]], "relaxed_in": "r²SCAN", "starting_structure": "a calculated one from the Alexandria database"}, "values": {"gap_slope_with_pressure_meV_per_GPa": -65.1, "gap_slope_with_log_volume_eV": 2.1, "least_direct_gap_slope_with_log_volume_eV": 2.1, "hydrostatic_bulk_modulus_GPa": 32.3}, "ground_state": {"method": "r²SCAN", "program": "dft", "energy_above_hull_meV_per_atom": 6, "band_gap_eV": 0.51, "band_gap_with_spin_orbit_eV": 0.48, "magnetic_order": "none"}, "notes_on_the_results": {"notes": ["With 2% less and more volume (steps of 0.02 in ln V), and the shape and atoms relaxed, the pressure changes by +0.67 and −0.62 GPa, which is a bulk modulus of 32.3 GPa. Each 1% of volume changes a by 0.22%, b by 0.31% and c by 0.48%.", "The r²SCAN gap changes by −43 meV when squeezed and by +41 meV when stretched, so dE/d ln V is 2.10 eV and dE/dP is −65.1 meV per GPa.", "The gap stays direct, so the least direct gap has nearly the same slope.", "The remaining notes are on the crystal's structure and ground state.", "At its size, the gap in r²SCAN is typically 20 to 40% too narrow, by our tests, and can be under half the real one."]}, "run_times": {"this_property": ["r²SCAN relaxation in a fixed cell, 8 runs (12 atoms, 108 k-points): from 13 s (1 step) to 30 s (4 steps) on 16 vCPUs (AMD EPYC), summing to 2.8 min.", "r²SCAN single point with band energies, 3 runs (12 atoms, 60 k-points, bands at 52 k-points): 16 to 18 s each on 16 vCPUs (AMD EPYC), summing to 51 s.", "Together these used 58 vCPU-minutes."]}}